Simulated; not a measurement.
{"formula": "Sc4SbSe2", "space_group": "Cmcm", "property": "vacancy", "of": {"defect": "Se vacancy", "charge": 0}, "method": {"name": "r²SCAN supercell, relaxed in a fixed cell", "program": "dft", "known_error": "In 25 pure metals the vacancy's energy was 0.3 eV from the measured one on average and up to 1.1 eV off; no alloy or metallic compound was checked, and of magnetic compounds only two oxides, whose O vacancies were 0.3 and 0.9 eV too high."}, "notes": ["The values leave out spin–orbit coupling."], "structure": {"cell": {"a": 3.904, "b": 12.578, "c": 12.69}, "sites": [["Sc", "4a", 0, 0, 0], ["Sc", "4c", 0, 0.4341, 0.25], ["Sc", "8f", 0, 0.2675, 0.6245], ["Sb", "4c", 0, 0.1036, 0.25], ["Se", "8f", 0, 0.3645, 0.058]], "relaxed_in": "r²SCAN", "starting_structure": "a calculated one from the Alexandria database"}, "values": {"formation_energy_with_its_atom_put_in_its_element_eV": null, "element_as": null, "change_of_net_moment_muB": null}, "ground_state": {"method": "r²SCAN", "program": "dft", "energy_above_hull_meV_per_atom": 65, "magnetic_order": "none"}, "notes_on_the_results": {"notes": ["Its energy isn't settled. The crystal itself has a lower form, into which the defect lets it relax. With the atom put back, the supercell of 70 atoms relaxes to 3 meV per atom under the crystal, or 0.20 eV in all. There Sc has moved furthest, by 0.38 Å, and to within 0.1 Å the space group is Cmc2_1. In a metal, so small a gain may come from the sampling of k-points. In a supercell of 70 atoms that repeats every 11.6 Å, the calculation gave 4.17 eV for the vacancy, against trigonal Se (space group P3_121). The vacancy is set against the supercell relaxed without it, which lies 0.20 eV under the undistorted crystal. The cell's net moment changed by 0.90 μB. A lone vacancy's energy in this crystal may be very different, so nothing here counts as a value. A learned potential (PET-OMat) gave DFT its first guess."]}, "run_times": {"this_property": ["The learned potential PET-OMat, relaxations of a supercell with a vacancy (69 atoms, 1 defect position): 60 s on 16 vCPUs (AMD EPYC).", "r²SCAN relaxation in a fixed cell, 5 runs (16 k-points): from 62 s (70 atoms, 5 steps) to 6.2 min (69 atoms, spin-polarised, 4 steps) on 16 vCPUs, summing to 17 min.", "r²SCAN single point, 8 runs: from 1.7 min (69 atoms, 16 k-points, spin-polarised) to 18 min (69 atoms, 90 k-points, spin-polarised) on 16 vCPUs, summing to 46 min.", "r²SCAN single point, 2 runs (14 atoms): 11 s (80 k-points) and 41 s (450 k-points) on 4 vCPUs (Intel Xeon 6975P-C).", "Together these used 17 vCPU-hours.", "Its runs, timed or not, include those on the perfect crystal, but not any shared ones behind its element's energy."]}}